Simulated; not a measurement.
{"formula": "Hf3Rh4Al", "space_group": "P4/mmm", "property": "Bader charges", "method": {"name": "r²SCAN, with Bader's analysis of the density", "program": "our DFT code", "known_error": "In our tests on over 100 crystals, our DFT code's and VASP's mean charges of an element differed by 0.01 e in the median, and by about 0.3 e at most, in perchlorates, where our DFT code's match a calculation with all the electrons."}, "notes": ["Sites are numbered by element in the order of the structure's list, and are given only where an element's atoms differ by 0.05 e or more.", "A Bader charge is not an oxidation state: in a salt it's usually smaller, and in an alloy it also counts how the atoms share the space.", "Our own script averages the atoms' charges, and gives any maximum of the density on a bond between two like atoms of a non-metal or metalloid to those atoms.", "Electrons between the atoms, as in an electride, count as an atom's unless the density has a maximum there.", "The values leave out spin–orbit coupling."], "caution": "The crystal's structure or ground state is in some doubt; see the notes after the results.", "values": {"mean_charges_e": {"Hf": 1.66, "Rh": -1.59, "Al": 1.39}, "charges_of_unlike_sites_e": {"Hf1": 1.63, "Hf2": 1.65, "Hf3": 1.7}, "mean_basin_volumes_Å3": {"Hf": 12.7, "Rh": 20.9, "Al": 9.0}}, "structure": {"cell": {"a": 4.605, "c": 6.17}, "sites": [["Hf", "1a", 0, 0, 0], ["Hf", "1b", 0, 0, 0.5], ["Hf", "1c", 0.5, 0.5, 0], ["Rh", "4i", 0, 0.5, 0.2519], ["Al", "1d", 0.5, 0.5, 0.5]], "relaxed_in": "r²SCAN", "starting_structure": "a calculated one from the Alexandria database"}, "ground_state": {"method": "r²SCAN", "program": "our DFT code", "energy_above_hull_meV_per_atom": 72, "magnetic_order": "none"}, "notes_on_the_results": {"notes": ["The remaining notes are on the crystal's structure and ground state.", "Started from a learned potential's guess instead, DFT relaxes the crystal into another form, with space group P4/mmm and 16.20 Å³ per atom, which is 17 meV per atom lower, and which the energy above the hull doesn't count."]}, "run_times": {"this_property": ["Our DFT code, r²SCAN single point with Bader charges (8 atoms, 640 k-points): 27 s on 4 vCPUs (AMD EPYC)."]}}